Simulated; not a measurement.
{"material": "amorphous Mo₅₉Nb₂₅Ti₁₆", "nominal_atomic_percent": {"Mo": 59.0, "Nb": 25.0, "Ti": 16.0}, "how_its_cells_were_made": "The learned potential PET-MAD-S 1.6 cooled 6 melts of about 100 atoms (starting temperature 2000 to 2300 K) at 46 to 160 K/ps, with its pressure corrected to DFT's, to 45% of their starting temperature, and then to 300 K in a few ps. VASP, in r²SCAN at one k-point, without spin, then relaxed each glass's atoms and volume at 0 K. So fast a quench leaves more disorder than a real glass has, and the composition may really crystallise or unmix.", "remarks": ["Some of these results are doubtful; see the notes after them."], "cells": 5, "density": {"method": "The volume that VASP's r²SCAN gave after the learned potential's quench.", "known_error": "Against 31 measured amorphous metals it was 3% high on average, and its root-mean-square error in a change was 9%.", "g_per_cm3": 8.64}, "resistivity": {"method": "Calculated by the Kubo–Greenwood formula, in r²SCAN without spin, by our plane-wave PAW DFT code, at 500 eV on a shifted 3×3×3 mesh. The formula's delta function is broadened to a half-width of 0.1 eV at 1/e of its height. The cells' conductivities are averaged over the axes and then over the cells. The structure is VASP's relaxed one, with no thermal motion, so the temperature enters only by the Fermi function. Spin–orbit coupling, localisation beyond the cell, and a real sample's impurities, voids and surfaces are left out.", "known_error": "It narrowly missed our bar on 93 measured amorphous metals with under 40% of Mn, Fe and Co. It was about 10% low on average, and the root-mean-square error of the logarithm was 26% (32% among films), against 53% for one constant. By a split made afterwards, the 71 that are based on transition metals give 21% against 28%, with 83% of clearly different pairs in the right order, where our bar is 85%. All ten that measure over 300 µΩ cm came out at 0.4 to 0.7 of that. Only one of the 93 held nitrogen, and none was a boride or phosphide of an early transition metal.", "numerical_tests": "In tests on other cells, a 4×4×4 mesh moved seven resistivities by −2 to +7%. In PBEsol, 200 atoms moved three glasses' by about 1%, and raised a better conductor's by 19%. Our own sum on VASP's matrix elements agreed within 3% in three cells, in r²SCAN and PBEsol.", "cautions": ["Some of these results are doubtful; see the notes after them."], "at_300_k_microohm_cm": 112.0, "its_standard_error_over_the_cells": 2.0, "by_cell_microohm_cm": {"1": 111.0, "2": 107.0, "3": 117.0, "4": 113.0, "5": 112.0}, "at_other_broadenings_microohm_cm": {"0.05 eV": 113.0, "0.2 eV": 109.0, "0.4 eV": 107.0}, "notes_on_the_results": {"cautions": ["In cell 1, Bragg reflections are stronger than in most of our glasses, and such partial order can lower the resistivity.", "In cells 3 and 4, the program found no broadening at which the conductivity is level at 300 K.", "Among the checked alloys that were calculated at 100 to 200 µΩ cm, one constant did as well as this method (22%), so a small difference from another such alloy may not be real."]}}, "thermal_conductivity": {"method": "The electrons' part is from the same Kubo–Greenwood sums, in r²SCAN without spin, by our plane-wave PAW DFT code. The vibrations' part is by the harmonic theory of Allen and Feldman, in r²SCAN without spin, by our plane-wave PAW DFT code. That relaxed the atoms of cells 1 and 2 again, and found the force constants by perturbation theory, at 500 eV and Γ with the levels smeared by 0.2 eV. They were interpolated to 4×4×4 wavevectors, and the theory's delta function was given a standard deviation of 0.53 to 0.56 meV. The structure is frozen at every temperature. Anharmonicity and the long free paths of sound waves are left out.", "known_error": "It failed our check on 17 totals from laboratories, with a root-mean-square error of the logarithm of 44%, against 42% for a guess from one resistivity for all. Without one paper's three Fe–Sn films, whose values are indirect, those are 27 and 39%. By a split made afterwards, the seven non-magnetic ones, all bulk glasses of Zr or Pd, give 9 and 15%, but are too few to judge by. The electrons' part has the resistivity's error. In five non-magnetic glasses the vibrations' part was 0.4 to 0.8 of what the measured total leaves after the Wiedemann–Franz law. Only room temperature was compared.", "total_at_300_k_w_per_m_k": 7.39, "electrons_part_at_300_k_w_per_m_k": 6.61, "their_lorenz_number_v2_per_k2": 2.46e-08, "vibrations_part_at_300_k_w_per_m_k": 0.79, "total_by_temperature_w_per_m_k": {"100 K": 2.79, "150 K": 3.99, "200 K": 5.14, "250 K": 6.27, "300 K": 7.39, "400 K": 9.64, "500 K": 11.9, "600 K": 14.2}}, "thermopower": {"method": "The same Kubo–Greenwood sums, in r²SCAN without spin, by our plane-wave PAW DFT code.", "known_error": "It isn't converged in the mesh or the broadening, and halving or doubling that flipped its sign in about a third of 270 alloys. In three papers' nine glasses, eight of them based on Ca or Ga, its sign was right, and its root-mean-square error was 4 µV/K, against 6 for guessing zero. It didn't follow their changes with composition.", "at_300_k_microvolt_per_k": 2.7, "its_standard_error_over_the_cells": 0.9, "at_other_broadenings_microvolt_per_k": {"0.05 eV": 3.0, "0.2 eV": 2.1}}, "density_of_states": {"method": "Our sums over the same levels, in r²SCAN without spin, by our plane-wave PAW DFT code, each broadened by exp(−x²/s²) with s = 0.15 eV, and counting both spins.", "known_error": "It wasn't checked against measurements. A measured Sommerfeld coefficient is larger than the bare one, by the electrons' coupling to vibrations and spins.", "at_the_fermi_level_per_ev_and_atom": 0.92, "bare_sommerfeld_coefficient_mj_per_k2_and_mole_of_atoms": 2.2, "by_depth_below_the_fermi_level_per_ev_and_atom": {"0.5 eV": 1.05, "1 eV": 1.16, "1.5 eV": 1.26, "2 eV": 1.34, "2.5 eV": 1.26, "3 eV": 1.03, "3.5 eV": 1.07, "4 eV": 1.24, "4.5 eV": 0.61, "5 eV": 0.15, "5.5 eV": 0.13, "6 eV": 0.06, "6.5 eV": 0.04, "7 eV": 0.0, "7.5 eV": 0.0, "8 eV": 0.0}}, "thermodynamics": {"method": "Our harmonic sums over the modes of cells 1 and 2, in r²SCAN without spin, by our plane-wave PAW DFT code, at constant volume and with no part for electrons or spins.", "known_error": "They weren't checked against measurements. They leave out anharmonicity, expansion, the glass transition and the configurational entropy.", "heat_capacity_j_per_g_k": {"100 K": 0.182, "150 K": 0.229, "200 K": 0.251, "250 K": 0.263, "300 K": 0.269, "400 K": 0.276, "500 K": 0.279, "600 K": 0.281}, "vibrational_entropy_at_300_k_j_per_k_and_mole_of_atoms": 34.0, "zero_point_energy_mev_per_atom": 30.5}, "notes_on_the_results": {"remarks": ["5 of the 6 melts showed Bragg peaks at first, and ended amorphous only when cooled again, faster.", "1 of the 6 melts ended with crystallites or stacked layers, and is left out."]}, "run_times": ["r²SCAN ground state and Kubo–Greenwood sums in our DFT code, 5 runs (98 to 102 atoms): 346 to 399 s each on 16 vCPUs (AMD EPYC).", "r²SCAN relaxation, perturbation theory and Allen–Feldman sums in our DFT code, 2 runs (98 to 102 atoms): 778 to 1,048 s each on 16 vCPUs (AMD EPYC)."]}